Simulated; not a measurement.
{"formula": "NdB6", "space_group": "Pm-3m", "property": "relaxed structure and ground state", "method": {"name": "PBE0", "program": "our DFT code", "in_general": "The crystal is relaxed with density functional theory in our DFT code, a plane-wave PAW code, using PBE0, a hybrid functional with a quarter of exact exchange, with spin. DFT starts from a learned potential's guess (PET-MAD or PET-OMat) where that lies near the starting structure, and from the starting structure too where the guess goes far. A few collinear magnetic orders are tried wherever a moment survives, and the relaxation keeps the starting symmetry unless such an order lowers it. All this is at 0 K, for perfectly ordered crystals, without zero-point energy, spin–orbit coupling, a Hubbard U or long-range dispersion forces. Here r²SCAN relaxes each crystal first and searches its magnetic orders. PBE0 then relaxes it again on a coarser k-mesh, and its energy is corrected to the usual mesh by the change that r²SCAN shows between the two. In HSE06, where we tested it, that leaves an error of about 2 meV per atom in an insulator, and up to 20 in a metal. Where both functionals give a crystal no moments and a gap of over 0.15 eV, and r²SCAN shows that the coarser mesh displaces its structure, that is corrected in the same way.", "caveats": ["Holding 4f in the core can leave false steps in formation energy against La and Lu, which keep it in the valence. We haven't measured them in PBE0. A frozen 4f shell overstates the lanthanides' contraction. In our r²SCAN tests against measured cells, insulators' volumes were typically 2% too large with Pr or Nd and 1 to 2% too small with Dy to Tm, against 0.5% too large with Y, La or Lu.", "Our PAW files hold the 4f electrons of Nd in the core, as those of a trivalent ion, so its 4f moments and levels are left out unless a method treats that shell by name."]}, "notes": ["Nd is calculated as trivalent, with its 4f electrons held in the core, so their moment and levels are left out. Its PAW file is pslibrary's, regenerated by Quantum ESPRESSO 7.5's atomic code with an added f projector that was set by agreement with VASP.", "Holding 4f in the core can leave false steps in formation energy against La and Lu, which keep it in the valence. We haven't measured them in PBE0. A frozen 4f shell overstates the lanthanides' contraction. In our r²SCAN tests against measured cells, insulators' volumes were typically 2% too large with Pr or Nd and 1 to 2% too small with Dy to Tm, against 0.5% too large with Y, La or Lu.", "PBE0 began from r²SCAN's result, and ran on a coarser k-mesh. Its energy is corrected to the usual mesh by the change that r²SCAN shows between the two, which in a metal leaves it uncertain by 5 to 20 meV per atom."], "values": {"volume_Å3_per_atom": 9.98, "density_g_per_cm3": 4.97, "formation_energy_eV_per_atom": -0.517, "band_gap_eV": 0.0, "magnetic_order_without_4f_moments": "none"}, "structure": {"cell": {"a": 4.118}, "sites": [["Nd", "1a", 0, 0, 0], ["B", "6f", 0.2003, 0.5, 0.5]], "relaxed_in": "PBE0", "starting_structure": "a measured one from the Crystallography Open Database", "before_relaxation": {"space_group": "Pm-3m", "cell": {"a": 4.128}, "sites": [["Nd", "1a", 0, 0, 0], ["B", "6f", 0.207, 0.5, 0.5]]}}, "measured": ["Measured at an unlisted temperature: a = 4.128 Å (Blum and Bertaut, Acta Crystallographica 7, 81, 1954; COD 2311004). The relaxed volume is 0.7% smaller. In the measured cell, the relaxed fractional coordinates put every atom within 0.03 Å of its measured place."], "notes_on_the_results": {"notes": ["Relaxed NdB₆: space group Pm-3m, 7 atoms in the primitive cell, 9.98 Å³ per atom, 4.97 g/cm³", "Neighbours: Nd has 24 B at 3.03 Å. B has 5 B (1 at 1.65 and 4 at 1.75 Å) and 4 Nd at 3.03 Å.", "Formation energy: −0.517 eV per atom, from double hcp Nd (space group P6_3/mmc) and α-rhombohedral B (space group R-3m).", "Magnetism: no moments. Nd's 4f moment is left out, since its 4f electrons are held in the core.", "r²SCAN had relaxed the crystal to 10.06 Å³ per atom.", "Band gap (PBE0): none, so it is a metal."]}, "run_times": {"this_calculation": ["Our DFT code, r²SCAN single point, 6 runs (7 atoms): from 3 s (1,372 k-points) to 5 s (500 k-points, light settings) on 4 vCPUs (AMD EPYC), summing to 24 s.", "Our DFT code, r²SCAN relaxation (7 atoms, 9×9×9 k-mesh, 6 steps): 5 s on 4 vCPUs (AMD EPYC).", "Our DFT code, PBE0 relaxation (7 atoms, 256 k-points, 4 steps): 96 s on 16 vCPUs (Intel Xeon).", "Together these used 28 vCPU-minutes."]}}